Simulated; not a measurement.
{"formula": "MgNiO2", "space_group": "R-3m", "property": "magnetic ordering temperature, exchange couplings and magnons", "method": {"name": "r²SCAN+U (U = 2.4 eV on Ni) fit to collinear orders' energies, with a classical Monte Carlo", "program": "The DFT code and UppASD 6.0.2", "known_error": "On oxides and fluorides with a U it was mostly too low, and came within a quarter of the measured ordering temperature for 7 of 9 in our first test but only 1 of 11 in a second, where it gave 0.1 to 2 times the measured one, and it was far too high for a ferromagnetic iodide."}, "notes": ["The couplings are from the energies of collinear orders, with the relaxed crystal held. 18 runs were made, in cells of up to 16 atoms. The k-meshes have 60 to 128 points.", "The magnons are from linear spin-wave theory without anisotropy.", "The Curie–Weiss temperature is much rougher than an ordering temperature, and can have the wrong sign where couplings compete.", "A coupling's neighbours are the number of such pairs that an atom of its first site has, on average.", "With the same couplings, quantum spins S would have mean-field and Curie–Weiss temperatures (S + 1)/S times as large as these classical ones.", "With a U the couplings and magnons may still be too strong. Classical spins order too low, which can hide that in the temperature.", "The remaining notes are on the crystal's structure and ground state.", "In our tests on oxides of divalent Mn or Ni, the gap in r²SCAN with a U was mostly too narrow, by up to 1.8 eV.", "r²SCAN+U can choose the wrong magnetic order, or give one to a crystal that really has none."], "structure": {"cell": {"a": 2.976, "c": 14.412}, "sites": [["Mg", "3a", 0, 0, 0], ["Ni", "3b", 0, 0, 0.5], ["O", "6c", 0, 0, 0.251]], "relaxed_in": "r²SCAN+U (U = 2.4 eV on Ni)", "starting_structure": "a calculated one from the Open Quantum Materials Database"}, "values": {"neel_temperature_K": 44, "mean_field_temperature_K": 63, "curie_weiss_temperature_K": 42, "model_keeps_the_order": true, "magnon_bandwidth_meV": 24, "fastest_magnon_speed_km_per_s": 2.0, "mean_spins_with_what_they_induce_μB": {"Ni": 2.0}, "chief_couplings": [{"pair": "Ni–Ni", "distance_Å": 2.98, "neighbours": 6, "spins": "parallel", "J_meV": 2.58}, {"pair": "Ni–Ni", "distance_Å": 5.1, "neighbours": 6, "spins": "opposed", "J_meV": 0.07}, {"pair": "Ni–Ni", "distance_Å": 5.16, "neighbours": 6, "spins": "parallel", "J_meV": 0.05}, {"pair": "Ni–Ni", "distance_Å": 5.91, "neighbours": 6, "spins": "opposed", "J_meV": -0.44}, {"pair": "Ni–Ni", "distance_Å": 5.95, "neighbours": 6, "spins": "parallel", "J_meV": -0.38}, {"pair": "Ni–Ni", "distance_Å": 6.61, "neighbours": 12, "spins": "opposed", "J_meV": -0.04}]}, "ground_state": {"method": "r²SCAN+U", "program": "dft", "energy_above_hull_meV_per_atom": 10, "magnetic_order": "antiferromagnetic"}, "notes_on_the_results": {"notes": ["They are fitted to E = −Σ J e·e over pairs of unit vectors, so a positive J favours parallel spins. There are 6 couplings, out to 6.6 Å, which take in those of longer bonds. The fit misses the energies by 0.02 meV per spin, where those energies span 13 meV per spin.", "All of one atom's couplings add up to: Ni +16.3 meV. In such a sum each counts as positive where it favours this order. In the model, parallel spins lie 2.8 meV per spin above this order, with the structure held.", "In the model this order is stable against every small turn, so no spiral, canting or other order lies lower."]}, "run_times": {"this_property": ["r²SCAN+U single point, 18 runs (spin-polarised): from 6 s (8 atoms, 128 k-points) to 18 s (16 atoms, 60 k-points) on 4 vCPUs (AMD EPYC), summing to 3.8 min.", "UppASD, classical Heisenberg Monte Carlo temperature scan with the model's ground state and spin waves (2 spins and 42 couplings per cell, supercells of some thousands of spins): 32 s on 16 vCPUs (AMD EPYC).", "Together these used 24 vCPU-minutes."]}}